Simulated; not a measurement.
{"formula": "Ca3Sc2Si3O12", "space_group": "Ia-3d", "property": "effective masses", "method": {"name": "r²SCAN without spin–orbit coupling or phonons, as the bare bands' conductivity masses, averaged over each edge's carriers at 300 K", "program": "The DFT code and BoltzTraP2 26.3.1", "known_error": "We have no test on bands as narrow as its holes', whose masses depend strongly on the functional, and whose real carriers often hop as small polarons, while in our tests the electrons' masses of 12 semiconductors were 8% off HSE06's."}, "notes": ["The distance to the next band is the least at one k-point, among the states within 0.1 eV of the edge.", "A density-of-states mass gives the effective density of states at 300 K, and can lie under the conductivity mass where a band isn't parabolic.", "The remaining notes are on the crystal's structure and ground state.", "The gap in r²SCAN is typically 20 to 30% too narrow, by our tests."], "structure": {"cell": {"a": 12.242}, "sites": [["Ca", "24c", 0.125, 0, 0.25], ["Sc", "16a", 0, 0, 0], ["Si", "24d", 0.375, 0, 0.25], ["O", "96h", 0.0402, 0.0504, 0.6586]], "relaxed_in": "r²SCAN", "starting_structure": "a measured one from the Crystallography Open Database"}, "values": {"electron_mass_mₑ": 0.94, "electron_density_of_states_mass_mₑ": 0.91, "effective_density_of_conduction_states_at_300_K_per_cm3": 2.2e+19, "conduction_bottom_at": "Γ", "distance_to_the_next_conduction_band_eV": 0.67, "hole_mass_mₑ": 3.7, "hole_density_of_states_mass_mₑ": 3.0, "effective_density_of_valence_states_at_300_K_per_cm3": 1.3e+20, "valence_top_at": "Γ", "distance_to_the_next_valence_band_eV": 0.0}, "ground_state": {"method": "r²SCAN", "program": "dft", "energy_above_hull_meV_per_atom": 0, "magnetic_order": "none"}, "run_times": {"this_property": ["r²SCAN single point with band energies, 6 runs (80 atoms, 3×3×3 k-mesh): from 20 s (bands at 8 k-points) to 6.2 min (bands at 320 k-points) on 16 vCPUs (AMD EPYC), summing to 14 min.", "BoltzTraP2, band interpolation and Boltzmann transport (80 atoms, 20 bands, 77 irreducible k-points): 5 s on 4 vCPUs (AMD EPYC).", "Together these used 3.8 vCPU-hours."]}}